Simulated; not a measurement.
{"formula": "NiCoRhO4", "space_group": "P4_122", "property": "electric field gradients and quadrupole couplings", "method": {"name": "r²SCAN+U (U = 2.4 eV on Ni and 2.3 eV on Co)", "program": "our DFT code", "known_error": "In our tests on 74 crystals, none a known magnet or with a U, 83 quadrupole couplings lay typically 10% from the measured ones, but small ones can be far off, and in four salts with nearly degenerate d orbitals Fe's Mössbauer splittings were mostly 1.6 to 3 times too large."}, "notes": ["The gradients are for atoms at rest. Vzz is the tensor's principal value of largest size. A coupling is the size of eQVzz/h, for the isotope's tabulated quadrupole moment Q (Stone, IAEA, INDC(NDS)-0833, 2021). A site's number counts its element's sites in the structure's order.", "The gradient at Ni is less sure than the known error says. In our repeats of gradients over 0.3 × 10²¹ V/m² that passed our other checks, our DFT code's and VASP's sizes differed by over a quarter at 17 of 48 sites of Ni and 12 of 44 of Ir, against 4% of all others.", "The gradients are those of the magnetic state, whose order, uneven filling of the orbitals or slight distortion can give a site a gradient or an asymmetry that the structure's symmetry forbids. Where it makes a site's atoms differ, the largest is given. An NQR line leaves out the hyperfine field of that order, which would split it.", "The remaining notes are on the crystal's structure and ground state.", "r²SCAN+U can choose the wrong magnetic order, or give one to a crystal that really has none."], "caution": "Some of these results are doubtful; see the notes after them.", "values": {"sites": {"Ni": {"Vzz_1e21_V_per_m2": -0.68, "asymmetry": 0.71, "isotope": "61Ni", "quadrupole_coupling_size_MHz": 2.65, "highest_NQR_line_MHz": 1.43}, "Co": {"Vzz_1e21_V_per_m2": -0.72, "asymmetry": 0.07, "Vzz_axis": "at 41° to its shortest bond (to O)", "isotope": "59Co", "quadrupole_coupling_size_MHz": 7.31, "highest_NQR_line_MHz": 1.56}, "Rh": {"Vzz_1e21_V_per_m2": -9.44, "asymmetry": 0.54}, "O1": {"Vzz_1e21_V_per_m2": 4.45, "asymmetry": 0.25, "isotope": "17O", "quadrupole_coupling_size_MHz": 2.76, "highest_NQR_line_MHz": 0.817}, "O2": {"Vzz_1e21_V_per_m2": -3.96, "asymmetry": 0.29, "isotope": "17O", "quadrupole_coupling_size_MHz": 2.45, "highest_NQR_line_MHz": 0.724}}}, "structure": {"cell": {"a": 5.929, "c": 8.461}, "sites": [["Ni", "4a", 0, 0.2441, 0], ["Co", "4c", 0.2502, 0.2502, 0.375], ["Rh", "4b", 0.5, 0.2436, 0], ["O", "8d", 0.015, 0.2554, 0.7603], ["O", "8d", 0.2549, 0.4802, 0.9887]], "relaxed_in": "r²SCAN+U (U = 2.4 eV on Ni and 2.3 eV on Co)", "starting_structure": "a calculated one from the Open Quantum Materials Database"}, "ground_state": {"method": "r²SCAN+U", "program": "our DFT code", "energy_above_hull_meV_per_atom": 25, "magnetic_order": "ferrimagnetic", "kind_of_order_is_decided_in_this_method": false}, "notes_on_the_results": {"notes": ["Among the atoms of Co, Vzz lies along 4 different directions.", "By Löwdin's projections, Co's d orbitals hold 7.20 electrons, and dxy + dx²−y² − (dxz + dyz)/2 − dz² is +0.01, with z along the axis of Vzz. These counts move charge from anions to cations, so they compare only between sites with like neighbours, and to about 0.03 electron. A positive imbalance makes Vzz more positive, but uneven p orbitals, which aren't counted, often outweigh it.", "At Ni, Rh, O1 and O2, a coarser mesh of k-points may change the gradient by up to a quarter, or by 0.04 × 10²¹ V/m² where it is small.", "The remaining notes are on the crystal's structure and ground state.", "The magnetic order is undecided, since the lowest states are too close to rank with confidence.", "The electrons with a U may settle in several states, and this is the lowest that a search found in this cell.", "The ground state's Fermi level lies about 0.4 eV below a gap of about 1.6 eV, with 4 holes between them for every 28 atoms.", "The crystal comes out as a metal with its U, which suits insulators: a U favours moments, and an order of charges or orbitals that would open a gap can be missed.", "The ground state leaves out spin–orbit coupling, which is strong on Rh, and can change or remove the moments, and with them the order and any gap."]}, "run_times": {"this_property": ["Our DFT code, r²SCAN+U single point with electric field gradients, 2 runs (28 atoms, spin-polarised): 2.5 min (245 k-points) and 4.2 min (360 k-points) on 16 vCPUs (Intel Xeon).", "Our DFT code, r²SCAN+U single point (28 atoms, 294 k-points, spin-polarised): 3.1 min on 16 vCPUs (Intel Xeon).", "Together these used 2.6 vCPU-hours."]}}